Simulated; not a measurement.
{"guest": "Ta", "face": "tetragonal WSi₂(112)", "about": "Ta in place of W, from the face inwards. That bears on whether it gathers at the face of a growing film of WSi2, or is buried in it. The face was cut from the crystal with a = 3.23, c = 7.86 Å, with Si outermost. Its outer atoms shift off their symmetric places, in patterns that lie within 0.02 eV a cell of one another.", "method": "Plane-wave PAW DFT in VASP 6.6.1, with its usual datasets at 450 eV. rev-vdW-DF2 made the structures, from the proposals of the learned potential PET-MAD. RPBE, BEEF-vdW and r²SCAN+rVV10 are single points on those, with all lengths scaled to each one's own lattice. The face is an ideal one, in a small cell with no other defect, and energies are electronic unless they say otherwise. The slab is W20Si48, 10.4 Å thick with its lowest 20 atoms held, in a cell of 0.83 nm² by 24 Å. Its k-mesh is 3×2 shifted for structures and 4×4 shifted for energies, which are extrapolated from a Gaussian smearing of 0.2 eV, and have a dipole correction. The slab's runs have no spin, and each state was tested for a magnet from one start in rev-vdW-DF2. Against rev-vdW-DF2's, lengths are +0.5% in RPBE, +0.0% in BEEF-vdW, -0.6% in r²SCAN+rVV10. The guest is counted from solid Ta, and the atom that it replaces from solid W, which needn't be in equilibrium with this compound.", "search": "One W atom was replaced in each of 3 of its planes. At each site, PET-MAD relaxed 32 starts up to 1.5 Å off the site, and DFT the lowest one or two that stayed within 2.4 Å of it and left the other atoms on theirs. Any structure in which whole planes of the film had slid was set aside, even if lower, since these values are for the unfaulted film. The guest may be lower between the atoms, on top of the face, or where a neighbour has filled the site, none of which is sought here, and nor is any barrier.", "known_errors": ["Our check against measurements, mostly quoted ones, had only lone atoms in pure metals, with no halogen and only two on a lattice site. It added the interstitials' zero-point energies. For the deepest H's energy against the enthalpy of solution in the bulk, in 14 cases (H), rev-vdW-DF2 was off by a mean 0.11 eV (24% of their mean size), and by 21% in the changes between them, which met our mark. The first figure is 42% in RPBE, 52% in BEEF-vdW and 23% in r²SCAN+rVV10. For the face's state against the deepest, beside the enthalpy of segregation, in 15 cases (C, S, Si and H), rev-vdW-DF2 was off by a mean 0.29 eV (23% of their mean size), and by 56% in the changes between them, which missed our mark. The first figure is 25% in RPBE, 25% in BEEF-vdW and 30% in r²SCAN+rVV10. Those on a lattice site were off by 0.70 eV (50%) and 0.75 eV (79%), against measurements that we had marked beforehand as weak.", "In random samples, the differences between a case's states and tops moved by a mean 0.01 eV (1% of their mean size) and at most 0.10 eV, in 174 cases, with two more k-points each way in rev-vdW-DF2. Lone atoms' formation energies then moved by a mean 0.01 eV (1% of their mean size) and at most 0.14 eV, in 171 cases. The Bader charges' grid wasn't tested.", "Our DFT code, a second code with its own datasets, differed on the energies between states and tops by a mean 0.02 eV (1% of their mean size) and at most 0.14 eV, in 122 cases, and in r²SCAN+rVV10 by a mean 0.02 eV (1% of their mean size) and at most 0.15 eV, in 122 cases. It didn't repeat the formation energies.", "On lattice sites, a larger slab moved those differences in rev-vdW-DF2 by a mean 0.11 eV (13% of their mean size) and at most 0.53 eV, in 18 cases, and the formation energies by a mean 0.09 eV (5% of their mean size) and at most 0.59 eV, in 20 cases.", "Between the atoms, a larger slab moved those differences in rev-vdW-DF2 by a mean 0.08 eV (4% of their mean size) and at most 0.37 eV, in 9 cases, and the formation energies by a mean 0.05 eV (4% of their mean size) and at most 0.20 eV, in 9 cases.", "With three times the starts, on the same potential, 1 of 119 states and 1 of 15 tops were new or over 0.05 eV lower."], "sites": [{"site_under_the_outermost_atoms_Å": 1.2, "the_guest_lies": "in the site", "formation_energy_eV": {"rev-vdW-DF2": -0.26, "RPBE": -0.25, "BEEF-vdW": -0.24, "r²SCAN+rVV10": -0.29, "range": "0.05 eV, 19% of their mean size", "signs": "agree"}, "energy_over_that_at_5.1_Å_eV": {"rev-vdW-DF2": -0.18, "RPBE": -0.19, "BEEF-vdW": -0.18, "r²SCAN+rVV10": -0.25, "range": "0.07 eV, 35% of their mean size", "signs": "agree"}, "in_rev-vdW-DF2": {"move_off_the_site_Å": 0.12, "height_over_the_clean_face's_outermost_atoms_Å": -1.1, "nearest_neighbours_Å": {"Si": [2.57, 2.61, 2.62, 2.63, 2.65, 2.65, 2.65, 2.65, 2.69], "W": [3.24, 3.25]}, "bader_charge_e": 0.79, "largest_move_of_a_film_atom_Å": 0.17, "it_and_its_neighbours_Å": "Ta 0.00 0.00 -1.10; Si -0.19 2.30 0.02; Si -0.10 -2.37 0.00; Si 2.31 -1.08 -0.49; Si 2.27 1.22 -1.60; Si 0.00 -2.24 -2.51; Si -2.34 -1.08 -0.50; Si -2.30 1.22 -1.60; Si -0.01 0.04 -3.75; Si -0.01 2.30 -2.50; W 2.28 -1.09 -3.13; W -2.29 -1.09 -3.14"}}, {"site_under_the_outermost_atoms_Å": 3.1, "the_guest_lies": "in the site", "formation_energy_eV": {"rev-vdW-DF2": -0.1, "RPBE": -0.08, "BEEF-vdW": -0.08, "r²SCAN+rVV10": -0.1, "range": "0.02 eV, of values near zero", "signs": "agree"}, "energy_over_that_at_5.1_Å_eV": {"rev-vdW-DF2": -0.02, "RPBE": -0.02, "BEEF-vdW": -0.02, "r²SCAN+rVV10": -0.05, "range": "0.03 eV, of values near zero", "signs": "too near zero to tell"}, "in_rev-vdW-DF2": {"move_off_the_site_Å": 0.05, "height_over_the_clean_face's_outermost_atoms_Å": -3.08, "nearest_neighbours_Å": {"Si": [2.64, 2.64, 2.64, 2.64, 2.65, 2.65, 2.68, 2.68, 2.69, 2.75], "W": [3.16, 3.17, 3.25, 3.26]}, "bader_charge_e": 0.77, "largest_move_of_a_film_atom_Å": 0.29, "it_and_its_neighbours_Å": "Ta 0.00 0.00 -3.08; Si 0.00 2.28 -4.41; Si -2.30 -1.17 -2.51; Si -2.29 1.13 -3.76; Si 2.29 1.13 -3.76; Si 0.00 -2.28 -4.42; Si 2.31 -1.17 -2.52; Si -0.04 0.05 -0.41; Si 0.00 -0.02 -5.76; Si -0.02 -2.26 -1.64; Si -0.01 2.31 -1.59; W -2.28 1.09 -1.19; W 2.30 1.10 -1.20; W 2.28 -1.14 -5.11; W -2.28 -1.14 -5.11"}}, {"site_under_the_outermost_atoms_Å": 5.1, "the_guest_lies": "in the site", "formation_energy_eV": {"rev-vdW-DF2": -0.08, "RPBE": -0.06, "BEEF-vdW": -0.06, "r²SCAN+rVV10": -0.04, "range": "0.04 eV, of values near zero", "signs": "agree"}, "in_rev-vdW-DF2": {"move_off_the_site_Å": 0.01, "height_over_the_clean_face's_outermost_atoms_Å": -5.1, "nearest_neighbours_Å": {"Si": [2.61, 2.63, 2.64, 2.65, 2.65, 2.65, 2.65, 2.65, 2.65, 2.66], "W": [3.22, 3.22, 3.22, 3.23]}, "bader_charge_e": 0.77, "largest_move_of_a_film_atom_Å": 0.17, "it_and_its_neighbours_Å": "Ta 0.00 0.00 -5.10; Si 0.01 -0.01 -2.49; Si 0.00 0.00 -7.73; Si -2.29 1.14 -5.76; Si 2.30 1.14 -5.76; Si -2.29 -1.13 -4.40; Si 0.00 -2.28 -3.75; Si 2.29 -1.13 -4.40; Si 0.00 2.28 -3.74; Si 0.00 2.28 -6.45; Si 0.00 -2.28 -6.46; W 2.28 -1.13 -7.06; W -2.29 -1.13 -7.06; W -2.28 1.14 -3.12; W 2.29 1.14 -3.12"}}], "run_times": ["rev-vdW-DF2 single points on a crystal at several volumes in VASP, 3 runs (1 to 3 atoms): 327 to 403 s each on 16 vCPUs (AMD EPYC, Intel Xeon).", "RPBE single points on a crystal at several volumes in VASP, 3 runs (1 to 3 atoms): 21 to 76 s each on 16 vCPUs (AMD EPYC, Intel Xeon).", "BEEF-vdW single points on a crystal at several volumes in VASP, 3 runs (1 to 3 atoms): 228 to 552 s each on 16 vCPUs (AMD EPYC, Intel Xeon).", "r²SCAN+rVV10 single points on a crystal at several volumes in VASP, 3 runs (1 to 3 atoms): 94 to 250 s each on 16 vCPUs (AMD EPYC).", "a search with the learned potential PET-MAD, 4 runs (68 atoms): 63 to 108 s each on 16 vCPUs (AMD EPYC, Intel Xeon).", "rev-vdW-DF2 relaxation of a slab in VASP, with the learned potential PET-MAD choosing the steps, 5 runs (68 atoms): 463 to 774 s each on 16 vCPUs (AMD EPYC).", "rev-vdW-DF2 single point on a slab in VASP, with Bader's charges by critic2, 4 runs (68 atoms): 570 to 993 s each on 16 vCPUs (AMD EPYC).", "RPBE, BEEF-vdW and r²SCAN+rVV10 single points on a slab in VASP, 4 runs (68 atoms): 2,574 to 3,207 s each on 16 vCPUs (AMD EPYC, Intel Xeon).", "rev-vdW-DF2 test for spin in VASP, 4 runs (68 atoms): 821 to 1,247 s each on 16 vCPUs (AMD EPYC)."]}